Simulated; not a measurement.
{"material": "amorphous Sn₀.₈Ta₀.₂O₂.₁ on GaN", "family": "amorphous insulators on GaN and silicon carbide", "design": {"channel": "GaN", "host": "Sn", "guest": "Ta", "share": 0.2, "nitrogen": 0}, "what": "one cell of amorphous Sn₀.₈Ta₀.₂O₂.₁", "formula": "Sn24Ta6O63", "method": "Quenched from the melt with the learned potential PET-MAD, which also gave the vibrations, and relaxed with its cell in r²SCAN (our DFT code). The gap with vibrations is from one snapshot, so its difference from the gap at rest is noisy. A gap is at Γ. It passes over one filled level for every 20 anions, and up to as many empty ones that are spread over fewer than ten atoms. The optical permittivity is from r²SCAN in VASP.", "check_against_measurements": {"summary": "Barriers for holes were compared with 18 photoemission values from three groups, mostly of simple oxides on GaN. A change of insulator within one group's values was 0.63 eV off, against 1.03 eV for predicting no change, but among the metal oxides alone it was hardly better than predicting no change. Barriers for electrons failed the same check (1.6 eV off, no better than no change), and oxynitrides, the interface's own dipole and the other properties are unchecked.", "properties": {"barrier for holes": {"bar": "missed, with an error in a change of 0.63 eV, where 0.5 was allowed and predicting no change gives 1.03", "least_change_taken_as_resolved": "0.65 eV"}}, "failed": {"barrier for electrons": "an error in a change of 1.63 eV, against a bar of 0.50 and 1.60 for predicting no change"}}, "known_limit": "Against 12 measured cases on GaN and SiC, ten of this method's conduction edges were within about 0.8 eV, as often high as low. MgO's was about 3 eV too low, and that of an oxide of Al and Ti 1.5 eV too high. So a change in the barrier for electrons between insulators was no better than predicting none.", "caveats": ["By our own rule, a cell is partly crystallised if its cations' strongest Bragg peak is over half a perfect crystal's. Glassy ones have 0.15 to 0.4 of it, and some lie between.", "The hybrid's gaps of these glasses can miss those of real films by about 2 eV either way. Silica's is 9.9 eV against a measured 8.9 (Afanas'ev and Stesmans, 2000), and MgO's barriers on GaN are 2.3 eV for holes and 0.1 for electrons, against a measured 1.2 and 2.8 (Supardan and colleagues, 2019)."], "quench_ps": 15.3, "partly_crystallised": false, "density_g_cm3": 6.233, "optical_permittivity_zz": 3.857, "gap_ev": {"r2scan": 2.119, "hse06": 3.121, "dielectric_dependent_pbe0": 3.947, "dielectric_dependent_pbe0_with_vibrations": 3.718}, "cations": {"Sn": {"anions_around": 5.667, "median_bond_angstrom": 2.059}, "Ta": {"anions_around": 5.667, "median_bond_angstrom": 1.955}}, "largest_force_left_ev_angstrom": 0.066, "structure_from_learned_potential": {"lattice_angstrom": [[10.975, 0.0, 0.0], [0.0, 10.975, 0.0], [0.0, 0.0, 10.975]], "sites_fractional": [["O", 0.3057, 0.6876, 0.1993], ["O", 0.5291, 0.7587, 0.7955], ["O", 0.3386, 0.8653, 0.0041], ["Sn", 0.5974, 0.6391, 0.4042], ["O", 0.6532, 0.2473, 0.6119], ["Sn", 0.5074, 0.3401, 0.5515], ["Sn", 0.8275, 0.8891, 0.5657], ["Sn", 0.4053, 0.0102, 0.9089], ["O", 0.6311, 0.4523, 0.4614], ["O", 0.8215, 0.013, 0.4213], ["O", 0.5341, 0.0045, 0.0391], ["O", 0.4207, 0.211, 0.455], ["O", 0.0527, 0.6888, 0.3019], ["Sn", 0.6584, 0.1393, 0.0534], ["Sn", 0.8798, 0.6534, 0.3139], ["O", 0.0688, 0.3166, 0.3435], ["O", 0.5755, 0.7904, 0.2725], ["O", 0.7383, 0.6529, 0.901], ["O", 0.5564, 0.7066, 0.5716], ["Sn", 0.9353, 0.0238, 0.847], ["Sn", 0.4345, 0.8172, 0.1562], ["O", 0.0458, 0.1519, 0.5028], ["O", 0.4127, 0.3413, 0.7204], ["O", 0.8839, 0.5621, 0.4925], ["O", 0.5209, 0.5096, 0.8623], ["O", 0.2453, 0.0993, 0.3566], ["O", 0.1289, 0.4089, 0.7354], ["Ta", 0.9507, 0.9534, 0.1296], ["O", 0.0062, 0.0388, 0.2611], ["O", 0.7531, 0.7709, 0.4267], ["Sn", 0.1221, 0.5199, 0.8852], ["O", 0.8035, 0.7555, 0.7055], ["O", 0.0865, 0.859, 0.1031], ["O", 0.2197, 0.6491, 0.9761], ["O", 0.3157, 0.1639, 0.9109], ["Sn", 0.015, 0.6511, 0.5893], ["O", 0.2813, 0.598, 0.7687], ["O", 0.3681, 0.952, 0.2475], ["O", 0.34, 0.883, 0.7742], ["O", 0.8932, 0.2522, 0.1891], ["Ta", 0.4169, 0.0396, 0.3855], ["O", 0.6331, 0.2507, 0.1921], ["O", 0.4716, 0.5643, 0.2997], ["O", 0.3155, 0.3692, 0.3002], ["Ta", 0.9014, 0.7389, 0.8772], ["Sn", 0.927, 0.1655, 0.3626], ["Ta", 0.432, 0.358, 0.8918], ["O", 0.4469, 0.4492, 0.0726], ["O", 0.5804, 0.0333, 0.3473], ["O", 0.7157, 0.5738, 0.2778], ["Sn", 0.1469, 0.223, 0.957], ["Sn", 0.4891, 0.8775, 0.6557], ["O", 0.855, 0.0401, 0.6819], ["Sn", 0.3597, 0.7235, 0.879], ["Sn", 0.7584, 0.3796, 0.2284], ["Sn", 0.7877, 0.4072, 0.5535], ["O", 0.7285, 0.4382, 0.0572], ["O", 0.6544, 0.9494, 0.6094], ["Sn", 0.0394, 0.37, 0.1646], ["O", 0.2206, 0.3027, 0.5615], ["Sn", 0.6165, 0.561, 0.0121], ["Sn", 0.1267, 0.6878, 0.1379], ["O", 0.1717, 0.5045, 0.1592], ["Ta", 0.3507, 0.5054, 0.2019], ["Sn", 0.654, 0.6443, 0.7283], ["Sn", 0.2682, 0.477, 0.6325], ["Sn", 0.7137, 0.9185, 0.2976], ["O", 0.55, 0.2445, 0.9341], ["O", 0.895, 0.3232, 0.6664], ["O", 0.4972, 0.6952, 0.0298], ["O", 0.7696, 0.0252, 0.1531], ["Sn", 0.057, 0.2583, 0.648], ["O", 0.2634, 0.3852, 0.9277], ["O", 0.0032, 0.0783, 0.006], ["Ta", 0.2225, 0.2579, 0.393], ["O", 0.0039, 0.86, 0.7984], ["O", 0.0314, 0.3799, 0.9719], ["O", 0.5126, 0.0421, 0.7608], ["O", 0.699, 0.4805, 0.6934], ["Sn", 0.6808, 0.1053, 0.719], ["O", 0.1633, 0.2399, 0.1328], ["O", 0.3974, 0.9298, 0.5121], ["O", 0.852, 0.818, 0.2142], ["O", 0.9153, 0.4901, 0.2227], ["O", 0.0021, 0.6183, 0.7693], ["O", 0.1592, 0.5738, 0.5276], ["O", 0.408, 0.4868, 0.5262], ["O", 0.0706, 0.1546, 0.7975], ["O", 0.7591, 0.1111, 0.8888], ["O", 0.9897, 0.6474, 0.9974], ["O", 0.8592, 0.8817, 0.9692], ["O", 0.8088, 0.3036, 0.4019], ["O", 0.9872, 0.8154, 0.5313]]}, "structure_after_r2scan": {"lattice_angstrom": [[11.099, -0.309, 0.006], [-0.309, 10.618, 0.106], [0.006, 0.106, 11.185]], "sites_fractional": [["O", 0.3156, 0.69, 0.1901], ["O", 0.5298, 0.752, 0.7901], ["O", 0.3395, 0.8689, 0.9999], ["Sn", 0.6005, 0.6381, 0.4035], ["O", 0.6461, 0.2479, 0.6048], ["Sn", 0.4941, 0.3383, 0.5593], ["Sn", 0.8227, 0.8941, 0.564], ["Sn", 0.4178, 0.0159, 0.9048], ["O", 0.6212, 0.4555, 0.476], ["O", 0.8183, 0.0225, 0.4212], ["O", 0.5418, 0.9886, 0.0382], ["O", 0.4137, 0.2091, 0.4561], ["O", 0.0669, 0.6936, 0.3003], ["Sn", 0.6665, 0.1361, 0.052], ["Sn", 0.8954, 0.651, 0.3203], ["O", 0.0702, 0.312, 0.3345], ["O", 0.5821, 0.7873, 0.2587], ["O", 0.731, 0.6552, 0.8979], ["O", 0.5585, 0.7032, 0.5705], ["Sn", 0.931, 0.0213, 0.8516], ["Sn", 0.4476, 0.8302, 0.144], ["O", 0.0475, 0.1542, 0.4976], ["O", 0.4247, 0.31, 0.7256], ["O", 0.8906, 0.5628, 0.4969], ["O", 0.5252, 0.4959, 0.8563], ["O", 0.2426, 0.0845, 0.3653], ["O", 0.1106, 0.42, 0.7182], ["Ta", 0.9549, 0.9528, 0.134], ["O", 0.0036, 0.048, 0.2602], ["O", 0.7467, 0.7755, 0.4284], ["Sn", 0.1285, 0.5139, 0.8749], ["O", 0.8104, 0.7455, 0.6934], ["O", 0.0933, 0.8705, 0.108], ["O", 0.2074, 0.6566, 0.9676], ["O", 0.3144, 0.1577, 0.9183], ["Sn", 0.9936, 0.6716, 0.6125], ["O", 0.2852, 0.5917, 0.7709], ["O", 0.3752, 0.9532, 0.245], ["O", 0.347, 0.8826, 0.7719], ["O", 0.8883, 0.2527, 0.1852], ["Ta", 0.4175, 0.0346, 0.3865], ["O", 0.6361, 0.2462, 0.1869], ["O", 0.4763, 0.5592, 0.2962], ["O", 0.3066, 0.3686, 0.3059], ["Ta", 0.8995, 0.7296, 0.8944], ["Sn", 0.9247, 0.174, 0.3601], ["Ta", 0.4274, 0.3392, 0.8877], ["O", 0.4392, 0.4409, 0.0688], ["O", 0.581, 0.0286, 0.3562], ["O", 0.7272, 0.5669, 0.2946], ["Sn", 0.1454, 0.2176, 0.9576], ["Sn", 0.4927, 0.8746, 0.6542], ["O", 0.8587, 0.04, 0.6868], ["Sn", 0.3601, 0.7246, 0.8796], ["Sn", 0.7618, 0.3842, 0.2255], ["Sn", 0.7801, 0.4024, 0.552], ["O", 0.7266, 0.4545, 0.0625], ["O", 0.6575, 0.9535, 0.6112], ["Sn", 0.0411, 0.3688, 0.1591], ["O", 0.2155, 0.3115, 0.5598], ["Sn", 0.6046, 0.5575, 0.0076], ["Sn", 0.1352, 0.6938, 0.1368], ["O", 0.1765, 0.5064, 0.1561], ["Ta", 0.352, 0.5026, 0.1991], ["Sn", 0.6518, 0.6377, 0.7248], ["Sn", 0.249, 0.502, 0.6163], ["Sn", 0.7149, 0.9202, 0.2996], ["O", 0.5425, 0.2266, 0.9412], ["O", 0.8819, 0.295, 0.6507], ["O", 0.4916, 0.6943, 0.021], ["O", 0.7704, 0.0206, 0.1517], ["Sn", 0.0499, 0.2541, 0.646], ["O", 0.2591, 0.378, 0.9079], ["O", 0.0025, 0.0845, 0.0049], ["Ta", 0.2148, 0.2459, 0.3996], ["O", 0.0009, 0.8588, 0.8073], ["O", 0.0321, 0.3785, 0.9696], ["O", 0.526, 0.0425, 0.7618], ["O", 0.7205, 0.4794, 0.6997], ["Sn", 0.6935, 0.1142, 0.7166], ["O", 0.1672, 0.2443, 0.1274], ["O", 0.3989, 0.9197, 0.5126], ["O", 0.8586, 0.817, 0.2245], ["O", 0.9234, 0.4934, 0.2193], ["O", 0.997, 0.6163, 0.7874], ["O", 0.149, 0.6267, 0.5474], ["O", 0.403, 0.4926, 0.5397], ["O", 0.0717, 0.1541, 0.796], ["O", 0.763, 0.1167, 0.888], ["O", 0.9785, 0.6574, 0.0193], ["O", 0.8588, 0.8821, 0.976], ["O", 0.8077, 0.3114, 0.397], ["O", 0.9814, 0.8314, 0.5269]]}, "run_times": ["r²SCAN and HSE06 on the channel's crystal in our DFT code (4 atoms): 11 s on 16 vCPUs (Intel Xeon).", "melt, quench and vibrations of the glass with PET-MAD, 6 runs (93 atoms): 1,549 to 2,548 s each on 4 vCPUs (AMD EPYC).", "r²SCAN relaxation of the glass in our DFT code, 6 runs (93 atoms): 180 to 453 s each on 16 vCPUs (AMD EPYC, Intel Xeon).", "levels of the glass in our DFT code, once with HSE06 and twice with dielectric-dependent PBE0, 6 runs (93 atoms): 226 to 415 s each on 16 vCPUs (AMD EPYC, Intel Xeon).", "melt and quench of the insulator on the channel with PET-MAD, 10 runs (301 atoms): 1,029 to 1,994 s each on 16 vCPUs (AMD EPYC, Intel Xeon).", "r²SCAN relaxation of the stack in our DFT code, 10 runs (391 atoms): 469 to 1,526 s each on 16 vCPUs (AMD EPYC, Intel Xeon)."]}